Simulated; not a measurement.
{"formula": "CsFeMo2O8", "space_group": "P-3", "property": "band gap and magnetic moments under pressure", "method": {"name": "r²SCAN+U (U = 2.5 eV on Fe and 2.7 eV on Mo), from cells of slightly less and more volume with the shape and atoms relaxed, at 0 K", "program": "dft", "known_error": "In our tests of r²SCAN on nine mostly stiff crystals without moments, the gap's dE/d ln V was on average 1.0 eV from the measured one and its dE/dP 7 meV per GPa, though a soft crystal's error per GPa can be many times that, and those tests say nothing of a magnet's slopes."}, "notes": ["The remaining notes are on the crystal's structure and ground state.", "In our tests on oxides, the gap in r²SCAN with a U missed measured ones by 0.5 eV on average, and was about as often too wide as too narrow.", "r²SCAN+U can choose the wrong magnetic order, or give one to a crystal that really has none."], "caution": "Some of these results are doubtful; see the notes after them.", "structure": {"cell": {"a": 5.567, "c": 8.219}, "sites": [["Cs", "1a", 0, 0, 0], ["Fe", "1b", 0, 0, 0.5], ["Mo", "2d", "1/3", "2/3", 0.2928], ["O", "2d", "1/3", "2/3", 0.083], ["O", "6g", 0.0882, 0.3248, 0.3577]], "relaxed_in": "r²SCAN+U (U = 2.5 eV on Fe and 2.7 eV on Mo)", "starting_structure": "a calculated one from the Materials Project"}, "values": {"gap_slope_with_pressure_meV_per_GPa": 52.0, "gap_slope_with_log_volume_eV": -0.78, "least_direct_gap_slope_with_log_volume_eV": -0.77, "log_moment_slope_with_log_volume": 0.01, "hydrostatic_bulk_modulus_GPa": 14.9}, "ground_state": {"method": "r²SCAN+U", "program": "dft", "energy_above_hull_meV_per_atom": 0, "band_gap_eV": 2.98, "magnetic_order": "antiferromagnetic"}, "notes_on_the_results": {"notes": ["With 2% less and more volume (steps of 0.02 in ln V), and the shape and atoms relaxed, in the same magnetic order, the pressure changes by +0.31 and −0.28 GPa, which is a bulk modulus of 14.9 GPa. Each 1% of volume changes a by 0.34% and c by 0.32%.", "The r²SCAN+U gap changes by +15 meV when squeezed and by −16 meV when stretched, so dE/d ln V is −0.78 eV and dE/dP is 52.0 meV per GPa.", "The least direct gap changes by +15 meV when squeezed and by −16 meV when stretched, so its dE/d ln V is −0.77 eV and its dE/dP is 51.8 meV per GPa.", "The integral of the spin density's size, which is 0.41 μB per atom, changes by −0.02% when squeezed and by +0.02% when stretched, so d ln m/d ln V is 0.01.", "A slope of under 1 eV in the volume is within the method's error, so even its sign is unsure."]}, "run_times": {"this_property": ["r²SCAN+U relaxation in a fixed cell, 9 runs (24 atoms, 96 k-points, spin-polarised): from 54 s (3 steps) to 87 s (6 steps) on 16 vCPUs (AMD EPYC), summing to 10 min.", "r²SCAN+U single point with band energies, 3 runs (24 atoms, 96 k-points, spin-polarised): from 32 s (bands at 53 k-points) to 44 s (bands at 80 k-points) on 16 vCPUs (AMD EPYC), summing to 1.9 min.", "Together these used 3.3 vCPU-hours."]}}